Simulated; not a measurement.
{"formula": "Cs2MnAuBr6", "space_group": "I4/mmm", "property": "relaxed structure and formation energy", "method": {"name": "r²SCAN+U+rVV10 (U = 1.7 eV on Mn)", "program": "dft", "known_error": "On oxides and halides with a U in our tests, it missed measured formation enthalpies by 0.03 eV per atom and volumes by 2% on average. Its competing phases and elements may have used any of our builds. Put on one zero, their energies agreed within 0.13 meV per atom in nine of ten, but about one magnetic run in fifty ended in another state."}, "notes": ["A learned potential took the relaxation's first steps, and DFT finished it. No distortion of lower symmetry was looked for, except any that an order of spins or orbitals brings, so the crystal may be unstable against one.", "The values with spin–orbit coupling rest on a further run, with no atom moved and the spins started along c. All the others leave it out.", "The hull is built from a list of measured and predicted phases of these elements, in the same method. Most of those were relaxed by a learned potential and then loosely by DFT, which in a few left the potential's cell as it was.", "The energies of the metals with a U, and of O₂, F₂ and Cl₂, each have a shift that is fitted to measured formation enthalpies.", "A label such as Br1 counts that element's sites, in the structure's order.", "The formation energy is relative to bcc Cs, Mn's fitted energy, fcc Au and solid Br₂.", "Our list of phases has no other structure of this formula, so none was compared.", "In our tests on five chlorides and bromides, the gap in r²SCAN with a U was up to 1.5 eV too narrow.", "r²SCAN+U+rVV10 can choose the wrong magnetic order, or give one to a crystal that really has none."], "caution": "Some of these results are doubtful; see the notes after them.", "values": {"formation_energy_eV_per_atom": -1.272, "energy_above_hull_meV_per_atom": 63, "band_gap_eV": 0.45, "gap_is_direct": false, "least_direct_gap_eV": 0.58, "density_g_per_cm3": 5.19, "volume_Å3_per_atom": 31.92, "magnetic_order": "ferrimagnetic", "kind_of_order_is_decided_in_this_method": true, "net_moment_μB_per_formula_unit": 4.0, "formation_energy_with_spin_orbit_eV_per_atom": -1.265, "band_gap_with_spin_orbit_eV": 0.46, "dimensions_of_bonding": 3, "is_polar": false, "nearest_neighbours_Å": {"Mn–Br": 2.51, "Au–Br": 2.59, "Cs–Br": 3.77}, "neighbours": {"Cs": "12 Br (4 at 3.77 and 8 at 3.88 Å) [CsBr₁₂ cuboctahedron]", "Mn": "6 Br (2 at 2.51 and 4 at 2.73 Å) [MnBr₆ octahedron]", "Au": "6 Br (4 at 2.59 and 2 at 3.14 Å) [AuBr₄ square]", "Br1": "1 Mn at 2.51 Å, 1 Au at 3.14 Å (Mn–Br–Au 180°) and 4 Cs at 3.77 Å", "Br2": "1 Au at 2.59 Å, 1 Mn at 2.73 Å (Au–Br–Mn 180°) and 4 Cs at 3.88 Å"}, "lowest_mixture_of_other_formulas": [{"formula": "CsAuBr3", "space_group": "I4/mmm", "share_of_atoms": 0.5, "formation_energy_eV_per_atom": -1.028, "structure_is_from": "the Materials Project"}, {"formula": "CsMnBr3", "space_group": "P6_3/mmc", "share_of_atoms": 0.5, "formation_energy_eV_per_atom": -1.643, "structure_is_from": "the Materials Project"}], "energy_above_that_mixture_meV_per_atom": 63}, "structure": {"cell": {"a": 7.519, "c": 11.29}, "sites": [["Cs", "4d", 0, 0.5, 0.25], ["Mn", "2a", 0, 0, 0], ["Au", "2b", 0, 0, 0.5], ["Br", "4e", 0, 0, 0.2219], ["Br", "8h", 0.2563, 0.2563, 0]], "relaxed_in": "r²SCAN+U+rVV10 (U = 1.7 eV on Mn)", "before_relaxation": {"source": "a calculated one from the Alexandria database", "space_group": "I4/mmm", "cell": {"a": 8.061, "c": 11.055}, "sites": [["Cs", "4d", 0, 0.5, 0.25], ["Mn", "2a", 0, 0, 0], ["Au", "2b", 0, 0, 0.5], ["Br", "4e", 0, 0, 0.2768], ["Br", "8h", 0.2147, 0.2147, 0]]}}, "notes_on_the_results": {"notes": ["The crystal's relaxation moved far from the starting structure.", "Through its 6 Br, Mn shares corners with 6 Au. Through its 6 Br, Au shares corners with 6 Mn. That count leaves out Cs.", "Occupations of the d shells' natural orbitals, out of 1 for each spin, with U = 1.7 eV on Mn: Mn, majority 1.00 × 3, 0.97, 0.95 and minority 0.15, 0.10, 0.04 × 2, 0.03.", "The band gap is indirect, from a point near k = (0.29, 0, 0) to a point near k = (0.5, 0, 0.05). At their nearest, the two edges' k-points lie 0.18 Å⁻¹ apart. Both edges of the gap belong to the majority spin. The least direct gap within one spin lies at a point near k = (0.43, 0, 0). Here k is in the reciprocal axes of the conventional cell."]}, "run_times": {"relaxation_and_ground_state": ["The learned potential PET-OMat, first guess at the structure, which DFT may not use (10 atoms): 10 s on 4 vCPUs (AMD EPYC).", "r²SCAN+U+rVV10 single point, 6 runs (10 atoms, spin-polarised): from 17 s (3×3×3 k-mesh) to 39 s (128 k-points, light settings) on 4 vCPUs (Intel Xeon), summing to 2.9 min.", "r²SCAN+U+rVV10 single point, 10 runs (spin-polarised): from 8 s (20 atoms, 54 k-points, light settings) to 78 s (40 atoms, 32 k-points, light settings) on 16 vCPUs, summing to 4.6 min.", "r²SCAN+U+rVV10 search for the lowest filling of the orbitals (10 atoms, 2×2×2 k-mesh, spin-polarised, light settings): 23 s on 4 vCPUs (Intel Xeon).", "r²SCAN+U+rVV10 relaxation, 9 runs (spin-polarised): from 17 s (10 atoms, 5×5×5 k-mesh, 6 steps) to 3.2 min (40 atoms, 96 k-points, 2 steps) on 16 vCPUs (Intel Xeon), summing to 15 min.", "r²SCAN+U+rVV10 single point with band energies, 5 runs (10 atoms, spin-polarised): from 8 s (5×5×5 k-mesh, bands at 15 k-points) to 44 s (5×5×5 k-mesh, bands at 89 k-points) on 16 vCPUs, summing to 1.7 min.", "r²SCAN+U+rVV10+SOC single point with band energies (10 atoms, 4×4×4 k-mesh, bands at 16 k-points): 35 s on 16 vCPUs (Intel Xeon).", "Together these used 5.9 vCPU-hours."]}}